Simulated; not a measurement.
{"formula": "ScMgInSn", "space_group": "Pmmm", "property": "relaxed structure and formation energy", "method": {"name": "r²SCAN", "program": "dft", "known_error": "On alloys and other crystals with few anions or none in our tests, it missed measured formation enthalpies by 0.05 eV per atom and volumes by 1.5% on average. Its competing phases and elements may have used any of our builds. Put on one zero, their energies agreed within 0.13 meV per atom in nine of ten, but about one magnetic run in fifty ended in another state."}, "notes": ["A learned potential took the relaxation's first steps, and DFT finished it. No distortion of lower symmetry was looked for, except any that an order of spins or orbitals brings, so the crystal may be unstable against one.", "The values with spin–orbit coupling rest on a further run, with no atom moved. All the others leave it out.", "The hull is built from a list of measured and predicted phases of these elements, in the same method. Most of those were relaxed by a learned potential and then loosely by DFT, which in a few left the potential's cell as it was.", "In our tests the cohesive energies of 22 transition metals missed by 0.4 eV per atom on average, and a compound carries its elements' errors in proportion.", "The states at the Fermi level are averaged over about 0.1 eV.", "Our list of phases has no other structure of this formula, so none was compared.", "r²SCAN puts grey tin, the reference for Sn, about 0.1 eV per atom too far below white tin, the metal (against the real difference in Mehl et al., arXiv:2010.07168). So a metal's formation energy can be about 0.1 eV too high for each Sn atom, as our fit to measured intermetallics also finds, with a wide scatter. That changes its energy above the hull only where elemental Sn is a competing phase."], "structure": {"cell": {"a": 4.297, "b": 4.5, "c": 4.583}, "sites": [["Sc", "1a", 0, 0, 0], ["Mg", "1g", 0, 0.5, 0.5], ["In", "1d", 0.5, 0, 0.5], ["Sn", "1f", 0.5, 0.5, 0]], "relaxed_in": "r²SCAN", "before_relaxation": {"source": "a calculated one from the Alexandria database", "space_group": "Pmmm", "cell": {"a": 4.308, "b": 4.511, "c": 4.639}, "sites": [["Sc", "1a", 0, 0, 0], ["Mg", "1g", 0, 0.5, 0.5], ["In", "1d", 0.5, 0, 0.5], ["Sn", "1f", 0.5, 0.5, 0]]}}, "values": {"formation_energy_eV_per_atom": -0.417, "energy_above_hull_meV_per_atom": 41, "cohesive_energy_eV_per_atom": 3.27, "band_gap_eV": 0.0, "states_at_fermi_level_per_eV_per_atom": 0.45, "unenhanced_sommerfeld_coefficient_mJ_per_K2_per_mol_of_atoms": 1.05, "density_g_per_cm3": 5.67, "volume_Å3_per_atom": 22.15, "magnetic_order": "none", "formation_energy_with_spin_orbit_eV_per_atom": -0.419, "band_gap_with_spin_orbit_eV": 0.0, "states_at_fermi_level_with_spin_orbit_per_eV_per_atom": 0.44, "dimensions_of_bonding": 3, "is_polar": false, "nearest_neighbours_Å": {"Mg–In": 3.11, "Sc–Sn": 3.11}, "neighbours": {"Sc": "4 Sn at 3.11 Å, 4 In at 3.14 Å and 4 Mg at 3.21 Å", "Mg": "4 In at 3.11 Å, 4 Sn at 3.14 Å and 4 Sc at 3.21 Å [cuboctahedron]", "In": "4 Mg at 3.11 Å, 4 Sc at 3.14 Å and 4 Sn at 3.21 Å [cuboctahedron]", "Sn": "4 Sc at 3.11 Å, 4 Mg at 3.14 Å and 4 In at 3.21 Å [cuboctahedron]"}, "lowest_mixture_of_other_formulas": [{"formula": "Sc2MgIn5", "space_group": "Pbam", "share_of_atoms": 0.4, "formation_energy_eV_per_atom": -0.428, "structure_is_by_analogy": true}, {"formula": "Mg2Sn", "space_group": "Fm-3m", "share_of_atoms": 0.3, "formation_energy_eV_per_atom": -0.26, "structure_is_from": "the Materials Project"}, {"formula": "ScSn", "space_group": "I4_1/amd", "share_of_atoms": 0.3, "formation_energy_eV_per_atom": -0.695, "structure_is_by_analogy": true}], "energy_above_that_mixture_meV_per_atom": 41}, "notes_on_the_results": {"notes": ["The formation energy is relative to hcp Sc (ferromagnetic in r²SCAN, unlike the real metal; the moments lower that metal by about 40 meV per Sc atom), hcp Mg, tetragonal In and grey Sn.", "No lower state came from starting with parallel or opposed spins. The first, coarse run had moments, which died in the relaxation."]}, "run_times": {"relaxation_and_ground_state": ["The learned potential PET-MAD, first guess at the structure, which DFT may not use (4 atoms): 12 s on 4 vCPUs (AMD EPYC).", "r²SCAN single point, 10 runs: from 6 s (4 atoms, 96 k-points, spin-polarised) to 15 s (4 atoms, 360 k-points, spin-polarised, light settings) on 4 vCPUs (AMD EPYC), summing to 1.8 min.", "r²SCAN relaxation, 3 runs (4 atoms, 5 steps): from 7 s (400 k-points, spin-polarised) to 14 s (2,420 k-points) on 16 vCPUs (AMD EPYC), summing to 30 s.", "r²SCAN single point with band energies (4 atoms, 490 k-points, bands at 386 k-points): 14 s on 4 vCPUs (AMD EPYC).", "r²SCAN single point with density of states (4 atoms, 2,000 k-points): 12 s on 16 vCPUs (AMD EPYC).", "r²SCAN+SOC single point with density of states (4 atoms, 2,000 k-points): 19 s on 16 vCPUs (AMD EPYC).", "Together these used 25 vCPU-minutes."]}}